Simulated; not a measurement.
{"formula": "BaSrTiO4", "space_group": "I4mm", "property": "Raman spectrum", "method": {"name": "harmonic modes at Γ, from force constants, Born charges and Raman tensors by perturbation theory in r²SCAN, with Placzek's formula for a powder's areas at 532 nm and 300 K, off resonance", "program": "The DFT code, with our own scripts for the modes, their symmetries and their areas", "known_error": "In our tests on 40 insulators, half of 110 measured Raman lines were met within 1.4%, and nine in ten within 7%; the line of largest area was the one that is measured strongest in 8 of 10 crystals (whose spectra we took from memory), and no efficiency was set against a measured one."}, "notes": ["Strongest means of largest area. Widths aren't calculated, and a narrow line may stand taller.", "Only a few kinds of bond are examined in naming a mode's motion, so it may also stretch others.", "Stability away from Γ wasn't calculated.", "The remaining notes are on the crystal's structure and ground state.", "The gap in r²SCAN is typically 20 to 30% too narrow, by our tests."], "caution": "Some of these results are doubtful; see the notes after them.", "structure": {"cell": {"a": 3.95, "c": 13}, "sites": [["Ba", "2a", 0, 0, 0], ["Sr", "2a", 0, 0, 0.2888], ["Ti", "2a", 0, 0, 0.6498], ["O", "2a", 0, 0, 0.4952], ["O", "2a", 0, 0, 0.8003], ["O", "4b", 0, 0.5, 0.1524]], "relaxed_in": "r²SCAN", "starting_structure": "a calculated one from the Alexandria database"}, "values": {"lines_allowed_by_symmetry": 12, "strongest_line_cm-1": 551, "strongest_line_percent_of_area": 42, "strongest_line_efficiency_1e-9_per_cm_per_sr": 150, "total_efficiency_1e-9_per_cm_per_sr": 360, "lines": [{"frequency_cm-1": 47, "symmetry": "E", "area_percent_of_strongest": null, "kinetic_energy_and_motion": "O 61%, Ti 30%; stretches Ti–O"}, {"frequency_cm-1": 111, "symmetry": "E", "area_percent_of_strongest": 3, "kinetic_energy_and_motion": "Sr 51%, Ba 42%"}, {"frequency_cm-1": 165, "symmetry": "E", "area_percent_of_strongest": 4, "kinetic_energy_and_motion": "Ti 53%, O 18%, Ba 17%"}, {"frequency_cm-1": 169, "symmetry": "A1", "area_percent_of_strongest": 77, "kinetic_energy_and_motion": "Sr 71%, Ba 22%"}, {"frequency_cm-1": 195, "symmetry": "A1", "area_percent_of_strongest": 9, "kinetic_energy_and_motion": "O 42%, Ba 37%, Ti 20%"}, {"frequency_cm-1": 246, "symmetry": "E", "area_percent_of_strongest": 2, "kinetic_energy_and_motion": "O 98%"}, {"frequency_cm-1": 286, "symmetry": "E", "area_percent_of_strongest": 26, "kinetic_energy_and_motion": "O 100%"}, {"frequency_cm-1": 325, "symmetry": "B1", "area_percent_of_strongest": "<1", "kinetic_energy_and_motion": "O 100%"}, {"frequency_cm-1": 332, "symmetry": "A1", "area_percent_of_strongest": 1, "kinetic_energy_and_motion": "O 53%, Ti 46%; stretches Ti–O"}, {"frequency_cm-1": 473, "symmetry": "A1", "area_percent_of_strongest": 17, "kinetic_energy_and_motion": "O 81%, Ti 19%"}, {"frequency_cm-1": 502, "symmetry": "E", "area_percent_of_strongest": 1, "kinetic_energy_and_motion": "O 99%; stretches Ti–O"}, {"frequency_cm-1": 551, "symmetry": "A1", "area_percent_of_strongest": 100, "kinetic_energy_and_motion": "O 99%; stretches Ti–O"}], "optical_modes_by_where_symmetry_allows_them": {"Raman": "B1", "Raman and infrared": "5A1 + 6E"}, "mean_electronic_permittivity": 4.66}, "ground_state": {"method": "r²SCAN", "program": "dft", "energy_above_hull_meV_per_atom": 24, "magnetic_order": "none"}, "notes_on_the_results": {"notes": ["Its lines under 50 cm⁻¹ aren't counted among the strongest, in the shares or in the efficiencies. They lie close to the laser's own line, and their areas go nearly as the inverse square of an unsure frequency. As calculated, and in percent of the strongest line above 50 cm⁻¹, the area is 41 at 47 cm⁻¹.", "The line at 169 cm⁻¹ is 77% as strong as the strongest, so the calculation's error could make them change places.", "In the vibration at 551 cm⁻¹, with the largest move of an atom taken as 0.1 Å, the first-order changes of length include 0.00 to +0.10 Å for Ti–O (1.96 to 2.01 Å long, and changing most at 1.96), −0.10 to 0.00 Å for Ba–O (2.60 to 2.80 Å long, and changing most at 2.60) and −0.05 to +0.01 Å for Sr–O (2.65 to 2.80 Å long, and changing most at 2.68).", "For the three strongest lines above 50 cm⁻¹, the sites with at least 15% of the kinetic energy are: O2 (76%) and O1 (20%) in the A1 line at 551 cm⁻¹; Sr (71%) and Ba (22%) in the A1 line at 169 cm⁻¹; O1 (79%) and O2 (18%) in the E line at 286 cm⁻¹. An element's sites are numbered in the structure's order.", "With a least direct gap of only 2.50 eV in r²SCAN, the Raman strengths are rough, and in our test a gap of 1.2 eV gave ZnO the wrong strongest line. They grow fast as a gap narrows, so any error in the gap shows in them, and a laser of 2.33 eV that is near the real gap, or above it, gives other strengths, by resonance.", "The polar mode at 47 cm⁻¹ is so soft that a small error in the forces would move it far.", "Polar modes are given at their transverse frequencies, with only the Raman area that is scattered within about 15 cm⁻¹ of those. Their longitudinal and oblique waves scatter at other frequencies, up to 656 cm⁻¹, and are left out of the lines, the total and the shares."]}, "run_times": {"this_property": ["r²SCAN DFPT Γ-point phonons, permittivity and Born charges with their ground state (7 atoms, 147 k-points, further k-points of its own for the field's response): 12 s on 16 vCPUs (AMD EPYC).", "r²SCAN DFPT Raman tensors and χ⁽²⁾ with their ground state (7 atoms, 6×6×6 k-mesh, further k-points of its own for the field's response): 35 s on 16 vCPUs (AMD EPYC).", "Together these used 13 vCPU-minutes."]}}